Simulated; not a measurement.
{"formula": "LaAgOS", "space_group": "P4/nmm", "property": "infrared spectrum", "method": {"name": "r²SCAN, from the harmonic vibrations at Γ and the Born charges", "program": "dft", "known_error": "In our tests of r²SCAN on 200 measured infrared and Raman lines of 41 crystals, half of the frequencies were within 1.6% and nine in ten within 7%, soft ones worst, but no intensity was compared with a measurement."}, "notes": ["By symmetry, the optical modes are 2A1g + 2B1g + 4Eg, seen in Raman spectra alone; and 3A2u + 3Eu, seen in infrared spectra alone.", "The lines are at their harmonic, transverse frequencies. Stability away from Γ wasn't calculated. Only some are described one by one, mostly the strongest. Intensities are areas, averaged over directions and for a mole of the formula as it's written. A relative one has the largest as 100. Brackets give the direction of the field that is absorbed. Only the main shares of the kinetic energy are given. A line with no motion named may still stretch bonds.", "The remaining notes are on the crystal's structure and ground state.", "r²SCAN puts Cu's and Ag's filled d levels too high, so such a compound's gap is typically 0.6 to 1.1 eV too narrow, and can close."], "values": {"infrared_active_lines": 6, "strongest_line_cm-1": 299, "its_intensity_km_per_mol": 1295, "total_intensity_km_per_mol": 2876, "highest_polar_longitudinal_frequency_cm-1": 539, "lines": [{"frequency_cm-1": 35, "symmetry": "Eu (⊥ c)", "relative_intensity": 0, "raman_active": false, "kinetic_energy": "Ag 62%, La 32%"}, {"frequency_cm-1": 110, "symmetry": "Eu (⊥ c)", "relative_intensity": 49, "raman_active": false, "kinetic_energy": "S 86%"}, {"frequency_cm-1": 183, "symmetry": "A2u (∥ c)", "relative_intensity": 25, "raman_active": false, "kinetic_energy": "S 80%"}, {"frequency_cm-1": 299, "symmetry": "Eu (⊥ c)", "relative_intensity": 100, "raman_active": false, "kinetic_energy": "O 91%", "motion": "stretches La–O"}, {"frequency_cm-1": 461, "symmetry": "A2u (∥ c)", "relative_intensity": 46, "raman_active": false, "kinetic_energy": "O 88%", "motion": "stretches La–O"}], "all_absorbing_lines_cm-1": [35, 88, 110, 183, 299, 461], "their_relative_intensities": [1, 1, 49, 25, 100, 46]}, "structure": {"origin_choice": 2, "cell": {"a": 4.069, "c": 9.099}, "sites": [["Ag", "2a", 0.75, 0.25, 0], ["La", "2c", 0.25, 0.25, 0.3646], ["O", "2b", 0.75, 0.25, 0.5], ["S", "2c", 0.25, 0.25, 0.8081]], "relaxed_in": "r²SCAN", "starting_structure": "a measured one from the Crystallography Open Database"}, "ground_state": {"method": "r²SCAN", "program": "dft", "energy_above_hull_meV_per_atom": 0, "magnetic_order": "none"}, "notes_on_the_results": {"notes": ["The Born charges, as means over directions and each element's atoms, are 1.02 for Ag, 4.59 for La, −3.19 for O and −2.43 for S."]}, "run_times": {"this_property": ["r²SCAN DFPT Γ-point phonons, permittivity and Born charges with their ground state (8 atoms, 100 k-points, 400-point k-mesh for the field's response in a reduced basis): 48 s on 16 vCPUs (AMD EPYC)."]}}